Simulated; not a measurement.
{"formula": "Pd5GeBi", "space_group": "P4/mmm", "property": "orbital make-up of the electronic states", "method": {"name": "r²SCAN, with Löwdin's projections of the states", "program": "our DFT code", "known_error": "In our tests on 61 crystals, our DFT code and VASP agreed within 0.05 eV on a centre and 1 point on a share nine times in ten, but another choice of orbitals often changes a share by 10 to 60% of itself, and typically moves a centre by 0.1 eV, or by 0.3 for an early metal's d and 0.7 for a metal's p."}, "notes": ["Our DFT code projects the states on free atoms' orbitals, made orthogonal by Löwdin's method, and our own script averages over energy, so counts and shares are approximate.", "A shell's centre is the mean energy of the middle 80% of its filled states, over all its element's atoms, and its marks are the means around their 10% and 90% points. Its count includes its share of the bonds, so a formally empty shell has one too.", "Energies are from the Fermi level, and states are counted down to −12 eV, or −17 for Ge 4s, Ge 4p, Bi 6s and Bi 6p. A shell may have gaps between its marks, so its centre is a mean and needn't be a level. Weight in a distant band can pull a mark far out, and the centre too.", "Densities of states are of both spins, and are converged to about 5%, except beside narrow peaks and in dips. Those at the Fermi level are averaged over about 0.1 eV, so beside a steep edge they take in its tail.", "The rest of the states lies in shells that aren't named, such as most elements' outer s, or in no orbital, as between the atoms. Most metals' empty p shells aren't projected on, so their neighbours' counts and shares take in part of that weight.", "These states are calculated without spin–orbit coupling, which would split Bi 6p."], "structure": {"cell": {"a": 4.05, "c": 7.18}, "sites": [["Pd", "1a", 0, 0, 0], ["Pd", "4i", 0, 0.5, 0.2963], ["Ge", "1b", 0, 0, 0.5], ["Bi", "1c", 0.5, 0.5, 0]], "relaxed_in": "r²SCAN", "starting_structure": "a calculated one, made by putting other elements into a structure from the Materials Project or the Crystallography Open Database and relaxing it with the learned potential PET-OMat"}, "values": {"filled_shells": {"Pd 4d": {"electrons_per_atom": 9.3, "centre_eV": -3.12, "lower_mark_eV": -5.1, "upper_mark_eV": -1.6}, "Ge 4s": {"electrons_per_atom": 1.4, "centre_eV": -9.83, "lower_mark_eV": -10.6, "upper_mark_eV": -4.1}, "Ge 4p": {"electrons_per_atom": 2.7, "centre_eV": -4.23, "lower_mark_eV": -6.0, "upper_mark_eV": -1.1}, "Bi 6s": {"electrons_per_atom": 1.7, "centre_eV": -11.45, "lower_mark_eV": -12.6, "upper_mark_eV": -3.2}, "Bi 6p": {"electrons_per_atom": 3.1, "centre_eV": -4.4, "lower_mark_eV": -6.2, "upper_mark_eV": -0.8}}, "states_at_the_fermi_level_per_eV_per_atom": 0.39, "mean_states_per_eV_per_atom_in_ranges_from_the_fermi_level": {"−1.5 to 0 eV": 0.52, "−0.3 to 0 eV": 0.33, "0 to 0.3 eV": 0.43, "0 to 1.5 eV": 0.4}, "shares_at_the_fermi_level_percent": {"Pd 4d": 50, "Bi 6p": 27, "Ge 4p": 6, "Ge 4s": 4, "Bi 6s": 2, "the rest": 11}, "states_at_the_fermi_level_per_eV_per_atom_of_its_element": {"Pd 4d": 0.28, "Ge 4s": 0.11, "Ge 4p": 0.17, "Bi 6s": 0.055, "Bi 6p": 0.73}}, "ground_state": {"method": "r²SCAN", "program": "our DFT code", "energy_above_hull_meV_per_atom": 0, "magnetic_order": "none"}, "notes_on_the_results": {"notes": ["Within 1.5 eV of the Fermi level the density of states, per eV and atom and averaged over about 0.1 eV, is highest (1.22) at the lower end of that range. Within 1.5 eV of the Fermi level it is lowest (0.15) at −0.55 eV."]}, "run_times": {"this_property": ["Our DFT code, r²SCAN single point with density of states (7 atoms, 405 k-points, 2,304-point k-mesh for the density of states): 37 s on 4 vCPUs (AMD EPYC)."]}}